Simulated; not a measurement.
{"formula": "Ba3Au4Ga4", "space_group": "Immm", "property": "Mössbauer parameters", "of": {"nucleus": "197Au"}, "method": {"name": "r²SCAN", "program": "dft", "known_error": "Those of linear gold(I) were 11 to 38% too small, and those of square-planar gold(III) up to 1.9 mm/s off, most of all where the measured one is near zero."}, "notes": ["Spin–orbit coupling is left out, which can move the gradients at and beside Au. In our tests it moved some heavy elements' by next to nothing, and Bi's in Bi₂Se₃ by over half.", "The line was fitted to shifts from −1.47 to +2.45 mm/s, so one outside that range may be further off."], "caution": "Some of these results are doubtful; see the notes after them.", "values": {"sites": {"Au1": {"isomer_shift_mm_per_s": null, "quadrupole_splitting_mm_per_s": 3.63, "Vzz_1e21_V_per_m2": 31.4, "asymmetry": 0.76, "Vzz_axis": "along a"}, "Au2": {"isomer_shift_mm_per_s": null, "quadrupole_splitting_mm_per_s": -0.63, "Vzz_1e21_V_per_m2": -5.39, "asymmetry": 0.77, "Vzz_axis": "along c (towards a neighbouring Ga)"}}}, "structure": {"cell": {"a": 4.597, "b": 4.628, "c": 26.705}, "sites": [["Ba", "2a", 0, 0, 0], ["Ba", "4j", 0.5, 0, 0.3496], ["Au", "4i", 0, 0, 0.4455], ["Au", "4j", 0.5, 0, 0.1991], ["Ga", "4i", 0, 0, 0.2499], ["Ga", "4j", 0.5, 0, 0.1012]], "relaxed_in": "r²SCAN", "starting_structure": "a calculated one from the Alexandria database"}, "ground_state": {"method": "r²SCAN", "program": "dft", "energy_above_hull_meV_per_atom": 39, "magnetic_order": "none"}, "notes_on_the_results": {"notes": ["The parameters are for atoms at rest. Velocities are for the γ ray of 77.3 keV. The splitting has the sign of eQVzz, for the ground level's tabulated quadrupole moment Q of +547 mb (Stone, IAEA, INDC(NDS)-0833, 2021). A site's number counts its element's sites in the structure's order.", "At Au1 the isomer shift comes out as +5.52 mm/s.", "At Au2 the isomer shift comes out as +4.75 mm/s.", "At Au2, a coarser mesh of k-points changes the quadrupole splitting by 0.08 mm/s.", "By Löwdin's projections in the DFT code, Au1's d orbitals hold 9.66 electrons, and dxy + dx²−y² − (dxz + dyz)/2 − dz² is −0.03, with z along the axis of Vzz; Au2's d orbitals hold 9.55 electrons, and dxy + dx²−y² − (dxz + dyz)/2 − dz² is −0.01, with z along the axis of Vzz. These counts move charge from anions to cations, so they compare only between sites with like neighbours, and to about 0.03 electron. A positive imbalance makes Vzz more positive, but uneven p orbitals, which aren't counted, often outweigh it.", "The isomer shift is against a source in Pt, from the density at the nucleus by a straight line that is fitted to the measured shifts of 12 sites. It misses those by nearly a fifth of their range, so the shift isn't given as a value."]}, "run_times": {"this_property": ["r²SCAN single point with electric field gradients (11 atoms, 675 k-points): 70 s on 4 vCPUs (Intel Xeon).", "r²SCAN single point with electric field gradients on a coarser k-mesh as a check (11 atoms, 324 k-points): 23 s on 4 vCPUs (Intel Xeon).", "r²SCAN single point (11 atoms, 324 k-points): 66 s on 4 vCPUs (AMD EPYC).", "Together these used 11 vCPU-minutes."]}}